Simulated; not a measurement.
{"material": "amorphous Si₂N₂O", "defect": "interstitial Mg", "method": "These results are calculated by density functional theory, in the hybrid HSE06 unless a key names another functional. The film is modelled by 6 periodic cells, with no surface, which were chosen from 32 for a low energy, a wide gap and few dangling bonds. First the learned potential PET-MAD-S 1.6 quenched 1 from the melt at about 60 K/ps, with springs to keep hot anions from pairing; learned NEP potentials quenched 5 from the melt at about 4 K/ps and a chosen density, with springs against gas molecules, and the learned PET-MAD-S 1.6 annealed those. r²SCAN then aged each by keeping whichever of over 100 local disturbances lowered it, and r²SCAN+rVV10 relaxed it to zero stress. Plain r²SCAN then relaxed its atoms once more. Each site is a random hollow of a cell. The film only relaxes about the defect, and isn't melted or annealed with it, so an impurity that was there during growth may be bonded otherwise. The search can move the defect by a bond or more, and to another place at each charge. Our plane-wave PAW DFT code relaxed each charge at fixed volume and spin, first in r²SCAN (500 eV) from distorted starts and from the neighbouring charges' structures, and then in HSE06 (450 eV) from the best of those, at the k-point (¼, ¼, ¼), with Γ too for the band edges. Spin–orbit coupling and zero-point motion are left out. Charged cells have Kumagai and Oba's correction, and vertical levels that of Gake et al., both in our own code, with the film's dielectric constants from perturbation theory in r²SCAN, at Γ in one to three of its cells.", "known_error": "In our tests, mostly on vacancies, H and main-group guests in oxides and nitrides, a site's thermodynamic level in HSE06 moved by 0.05 eV in VASP at the same structures (root mean square), by 0.2 in a cell four times as large, and by 0.2 with 60% more starts, which moved a mean of six sites by 0.1. Most hardly moved, and a few by 1 eV or more. Those starts moved HSE06's vertical levels by 0.4 eV, and formation energies in both HSE06 and r²SCAN by 0.2, apart from two sites in Si₃N₄. Where we compared them, HSE06's gaps of such cells lay from about 1.5 eV under measured ones (SiO₂ and AlN) to about 1 over (Nb₂O₅), so whether a level near an edge is in a real film's gap isn't settled.", "check_against_measurements": "We found no measured level of an identified defect in an amorphous nitride. In HSE06, eleven vertical levels in amorphous oxides were 0.9 eV from measured absorption, photoemission and detrapping energies (root mean square), which misses our bar of 0.6, though an absorption also has the attraction that these leave out. The error in a change was 1.2 eV, against 2.1 for predicting none. HSE06's thermodynamic levels in two silicate glasses failed against redox potentials in melts: under 80% of pairs were in order, and changes were worse than predicting none. A melt compensates each charge and these cells don't, and the errors follow the defect's charge, by about 1 eV for each unit.", "definitions": "A level is the Fermi level at which two relaxed charges are equal in energy, whatever barrier lies between them. A vertical level keeps the atoms of its first charge, and has no attraction between electron and hole. Each method's edges are its own highest filled and lowest empty levels of the same cell with nothing added. They can be tail states, and they and the film's own traps can lie on the miscoordinated atoms that a fast quench leaves. U is the level at which a charge gains an electron less that at which it loses one. It is given only at sites where every carrier is on or beside the defect, and the spin on the Mg changes in both steps with no bond between anions made or broken, so its mean needn't be the difference of the mean levels. A carrier counts as spread if under about half of it lies in a sphere of 15 atoms' volume. So small a cell can't hold a shallow, hydrogen-like state. A state with no unpaired electron is spin-restricted. Each method has its own state of each charge, which is the lowest that it found, except that one with a spread carrier has to be 0.7 eV lower to count, and one with a carrier trapped elsewhere 0.5 eV. Charges that weren't tried can be lower, as the film itself can trap further carriers. A bond is any contact within 0.45 Å of the covalent radii's sum that no third atom bridges at over 80°. Formation energies have the Fermi level at the method's own valence edge, and exchange atoms with hcp Mg. They leave out what the glass itself gained, where undoing the defect shows a gain. If the Mg held all the change, its formal valence would be the charge.", "charges_tried": ["+2", "+1", "0"], "sites": 6, "levels": [{"charges": "+2/+1", "above_valence_edge_in_hse06_ev": {"mean": 2.65, "standard_deviation": 0.3, "sites": 6}, "below_conduction_edge_in_hse06_ev": {"mean": 2.04, "standard_deviation": 0.29, "sites": 6}, "above_valence_edge_by_site_in_hse06_ev": [3.05, 2.83, 2.52, 2.71, 2.18, 2.59], "above_valence_edge_where_all_carriers_are_on_or_beside_the_defect_in_hse06_ev": {"mean": 2.45, "standard_deviation": 0.38, "sites": 2}, "above_valence_edge_in_r2scan_ev": {"mean": 1.93, "standard_deviation": 0.23, "sites": 6}, "notes_on_hse06": ["At 4 of the 6 sites a carrier lies mainly on the film's atoms beyond the defect's first neighbours at charge +1, in a trap that the film has anyway or that the defect made."]}, {"charges": "+1/0", "above_valence_edge_in_hse06_ev": {"mean": 2.61, "standard_deviation": 0.56, "sites": 6}, "below_conduction_edge_in_hse06_ev": {"mean": 2.07, "standard_deviation": 0.37, "sites": 6}, "above_valence_edge_by_site_in_hse06_ev": [2.89, 2.73, 1.53, 2.97, 3.01, 2.55], "above_valence_edge_where_all_carriers_are_on_or_beside_the_defect_in_hse06_ev": {"mean": 2.99, "standard_deviation": 0.03, "sites": 2}, "above_valence_edge_in_r2scan_ev": {"mean": 2.08, "standard_deviation": 0.57, "sites": 6}, "notes_on_hse06": ["At 4 of the 6 sites a carrier lies mainly on the film's atoms beyond the defect's first neighbours at charge +1, in a trap that the film has anyway or that the defect made."]}, {"charges": "+2/0", "above_valence_edge_in_hse06_ev": {"mean": 2.63, "standard_deviation": 0.33, "sites": 6}, "below_conduction_edge_in_hse06_ev": {"mean": 2.05, "standard_deviation": 0.14, "sites": 6}, "above_valence_edge_by_site_in_hse06_ev": [2.97, 2.78, 2.02, 2.84, 2.59, 2.57], "above_valence_edge_in_r2scan_ev": {"mean": 2.0, "standard_deviation": 0.33, "sites": 6}}], "vertical_levels": [{"from_charge": "+2", "to_charge": "+1", "above_valence_edge_in_hse06_ev": {"mean": 3.59, "sites": 1}, "below_conduction_edge_in_hse06_ev": {"mean": 1.12, "sites": 1}, "above_valence_edge_by_site_in_hse06_ev": [null, null, null, null, 3.59, null], "notes_on_hse06": ["At 5 of the 6 sites there is no value, as a carrier lay away from the defect, the orbital nearest the gap wasn't the defect's, the changed state wasn't found on it, or a calculation failed. The mean leaves such sites out."]}, {"from_charge": "+1", "to_charge": "+2", "above_valence_edge_in_hse06_ev": {"mean": 1.06, "sites": 1}, "below_conduction_edge_in_hse06_ev": {"mean": 3.65, "sites": 1}, "above_valence_edge_by_site_in_hse06_ev": [null, null, null, null, 1.06, null], "notes_on_hse06": ["At 5 of the 6 sites there is no value, as a carrier lay away from the defect, the orbital nearest the gap wasn't the defect's, the changed state wasn't found on it, or a calculation failed. The mean leaves such sites out."]}, {"from_charge": "+1", "to_charge": "0", "above_valence_edge_in_hse06_ev": {"mean": 4.15, "sites": 1}, "below_conduction_edge_in_hse06_ev": {"mean": 0.56, "sites": 1}, "above_valence_edge_by_site_in_hse06_ev": [null, null, null, null, 4.15, null], "notes_on_hse06": ["At 5 of the 6 sites there is no value, as a carrier lay away from the defect, the orbital nearest the gap wasn't the defect's, the changed state wasn't found on it, or a calculation failed. The mean leaves such sites out."]}, {"from_charge": "0", "to_charge": "+1", "above_valence_edge_in_hse06_ev": {"mean": 0.73, "standard_deviation": 0.87, "sites": 5}, "below_conduction_edge_in_hse06_ev": {"mean": 3.97, "standard_deviation": 0.64, "sites": 5}, "above_valence_edge_by_site_in_hse06_ev": [1.37, 0.54, -0.56, 0.59, 1.68, null], "notes_on_hse06": ["At 1 of the 6 sites it lies within the valence band.", "At 1 of the 6 sites there is no value, as a carrier lay away from the defect, the orbital nearest the gap wasn't the defect's, the changed state wasn't found on it, or a calculation failed. The mean leaves such sites out."]}], "u_by_charge_in_hse06_ev": {"+1": {"mean": 0.55, "standard_deviation": 0.41, "sites": 2}}, "states_in_hse06": [{"charge": "+2", "sites_where_it_is_the_lowest_of_the_charges_tried_somewhere_in_the_gap": 6, "sites_by_unpaired_electrons": {"0": 6}, "bonds_of_the_added_Mg": {"N": {"mean_number": 2.5, "mean_length_angstrom": 2.25}, "O": {"mean_number": 2.0, "mean_length_angstrom": 2.17}}, "formation_energy_in_r2scan_ev": {"mean": -3.16, "standard_deviation": 1.1, "sites": 6}}, {"charge": "+1", "sites_by_where_its_carriers_lie": {"some trapped elsewhere in the film": 4, "on or beside the defect": 2}, "sites_where_it_is_the_lowest_of_the_charges_tried_somewhere_in_the_gap": 2, "sites_by_unpaired_electrons": {"1": 6}, "sites_by_element_with_most_spin": {"Si": 4, "Mg": 2}, "the_guests_spin_and_bonds_are_of": "the 2 of these sites with no carrier elsewhere", "spin_on_the_added_Mg_where_the_state_has_unpaired_electrons": {"mean": 0.49, "standard_deviation": 0.24, "sites": 2}, "bonds_of_the_added_Mg": {"N": {"mean_number": 3.0, "mean_length_angstrom": 2.3}}, "formation_energy_in_r2scan_ev": {"mean": -1.23, "standard_deviation": 0.94, "sites": 6}}, {"charge": "0", "sites_by_where_its_carriers_lie": {"on or beside the defect": 6}, "sites_where_it_is_the_lowest_of_the_charges_tried_somewhere_in_the_gap": 6, "sites_by_unpaired_electrons": {"0": 6}, "bonds_of_the_added_Mg": {"N": {"mean_number": 1.7, "mean_length_angstrom": 2.27}, "O": {"mean_number": 1.3, "mean_length_angstrom": 2.06}, "Si": {"mean_number": 0.5, "mean_length_angstrom": 2.58}}, "formation_energy_in_r2scan_ev": {"mean": 0.85, "standard_deviation": 0.76, "sites": 6}}], "film": {"cells": 6, "atoms_in_a_cell": {"N": 44, "O": 22, "Si": 44}, "atoms_of_all_its_cells_by_number_of_bonds_in_r2scan": {"N": {"2": 3, "3": 257, "4": 4}, "O": {"2": 128, "3": 4}, "Si": {"4": 259, "5": 5}}, "density_in_r2scan_rvv10_g_per_cm3": 2.84, "static_dielectric_constant_in_r2scan": 6.31, "electronic_dielectric_constant_in_r2scan": 3.33, "gap_in_hse06_ev": 4.68, "gap_in_r2scan_ev": 3.73, "cells_found_to_trap_one_hole_stably_with_nothing_added_in_hse06": "6 of 6", "level_of_that_hole_above_valence_edge_in_hse06_ev": {"mean": 0.44, "standard_deviation": 0.3, "sites": 6}, "cells_found_to_trap_one_electron_stably_with_nothing_added_in_hse06": "6 of 6", "level_of_that_electron_above_valence_edge_in_hse06_ev": {"mean": 3.75, "standard_deviation": 0.5, "sites": 6}}, "run_times": ["a batch of r²SCAN relaxations in our DFT code, 99 runs (110 to 111 atoms): 11 to 538 s each on 16 vCPUs (AMD EPYC, Intel Xeon).", "a batch of r²SCAN single points in our DFT code, 6 runs (110 atoms): 8 to 13 s each on 16 vCPUs (AMD EPYC).", "a batch of HSE06 relaxations in our DFT code, 30 runs (110 to 111 atoms): 58 to 672 s each on 16 vCPUs (AMD EPYC, Intel Xeon).", "a batch of HSE06 single points in our DFT code, 11 runs (110 to 111 atoms): 23 to 398 s each on 16 vCPUs (AMD EPYC)."]}